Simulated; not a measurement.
{"formula": "Na4Hf2Ge3O12", "space_group": "R-3c", "property": "phonon spectrum", "method": {"name": "harmonic phonons by finite displacements in r²SCAN", "program": "The DFT code for the forces and phonopy 4.13 for the interpolation, with our own scripts for the force constants and sums", "known_error": "In our tests of r²SCAN on insulators without moments, the highest optical frequency at Γ, without any longitudinal shift, was typically 1.3% from the measured one (91 crystals) and the entropy at 298 K 1.2% (62), with nine in ten within about 6 and 4%, but one soft polar mode was 30% too low."}, "notes": ["The force constants are from frozen waves at 4 distinct wavevectors, on a superlattice that is at least 18 Å across.", "The LO–TO splitting is from Born charges and ε∞ found by perturbation theory with r²SCAN.", "The optical frequencies at Γ are without the shift of the longitudinal modes.", "The sums over the modes are given whether or not the crystal survives to each temperature, and leave out anharmonicity and thermal expansion.", "An instability between the calculated wavevectors could be missed, as could a weak one to a uniform strain.", "The Debye temperature is that of a Debye spectrum with the same mean frequency, and can lie far from the usual one, which rests on the sound waves.", "The dispersion's lines are in the reciprocal axes of the conventional cell, and run from Γ up to the wave that doubles the primitive cell. A point with * is interpolated, which is least sure for the lowest branches, and can make a real mode imaginary. At ζ = 0 the longitudinal modes have their shift for that direction. Only the lowest and the highest modes are listed, and … stands for the rest.", "Wavevectors q are in the reciprocal axes of the conventional cell.", "The values leave out spin–orbit coupling.", "The remaining notes are on the crystal's structure and ground state.", "The gap in r²SCAN is typically 20 to 30% too narrow, by our tests."], "caution": "Some of these results are doubtful; see the notes after them.", "values": {"has_imaginary_modes": null, "highest_frequency_cm-1": 959, "optical_frequencies_at_gamma_cm-1": [20, 42, 42, 61, 61, 66, 66, 77, 78, 84, 84, 96, 96, 107, 107, 107, 108, 108, 110, 113, 123, 132, 135, 135, 135, 137, 141, 141, 145, 145, 153, 153, 154, 154, 158, 161, 167, 167, 169, 171, 172, 172, 176, 190, 190, 191, 191, 199, 199, 217, 217, 221, 230, 231, 231, 238, 238, 248, 255, 255, 261, 261, 266, 282, 282, 293, 293, 301, 307, 307, 320, 320, 320, 322, 322, 323, 328, 341, 341, 345, 350, 352, 363, 363, 375, 375, 380, 387, 387, 389, 393, 393, 420, 421, 440, 440, 473, 473, 499, 733, 733, 737, 737, 756, 756, 762, 763, 763, 774, 791, 794, 794, 797, 797, 858, 876, 876, 879, 879, 912, 922, 930, 938], "highest_longitudinal_frequency_at_gamma_cm-1": 959, "frequencies_at_zone_boundary_cm-1": {"q = (0, 1/2, 1)": [43, 53, 56, 59, 61, 62, 64, 68, 68, 70, 80, 80, 81, 82, 83, 85, 86, 88, 95, 105, 106, 106, 108, 114, 127, 129, 132, 144, 144, 144, 148, 151, 154, 159, 160, 161, 162, 163, 169, 170, 174, 174, 175, 178, 178, 183, 185, 188, 189, 201, 202, 205, 206, 214, 216, 219, 223, 225, 234, 239, 242, 247, 248, 255, 263, 266, 270, 277, 288, 302, 303, 306, 306, 313, 315, 318, 320, 332, 339, 340, 341, 353, 358, 358, 359, 363, 365, 373, 378, 378, 385, 388, 394, 396, 400, 409, 435, 455, 465, 470, 470, 494, 733, 740, 740, 742, 750, 753, 761, 764, 779, 782, 793, 794, 798, 799, 840, 851, 878, 880, 881, 886, 920, 923, 937, 943], "q = (1/2, 0, 1/2)": [46, 46, 55, 55, 60, 60, 64, 64, 73, 73, 75, 75, 76, 76, 81, 81, 89, 89, 108, 108, 112, 112, 118, 118, 129, 129, 140, 140, 145, 145, 150, 150, 151, 151, 158, 158, 162, 162, 166, 166, 170, 170, 174, 174, 179, 179, 184, 184, 193, 193, 196, 196, 208, 208, 223, 223, 233, 233, 234, 234, 250, 250, 256, 256, 264, 264, 286, 286, 302, 302, 302, 302, 310, 310, 318, 318, 322, 322, 337, 337, 350, 350, 358, 358, 361, 361, 364, 364, 380, 380, 387, 387, 397, 397, 404, 404, 444, 444, 458, 458, 486, 486, 739, 739, 743, 743, 752, 752, 765, 765, 777, 777, 794, 794, 798, 798, 849, 849, 878, 878, 888, 888, 928, 928, 930, 930], "q = (0, 0, 3/2)": [53, 53, 53, 53, 61, 61, 67, 67, 67, 67, 79, 79, 79, 79, 86, 86, 96, 96, 106, 106, 106, 106, 106, 106, 138, 138, 139, 139, 139, 139, 147, 147, 147, 147, 149, 149, 172, 172, 172, 172, 172, 172, 174, 174, 181, 181, 181, 181, 201, 201, 214, 214, 214, 214, 222, 222, 222, 222, 222, 222, 253, 253, 253, 253, 253, 253, 281, 281, 281, 281, 307, 307, 307, 307, 328, 328, 335, 335, 341, 341, 343, 343, 343, 343, 367, 367, 375, 375, 375, 375, 391, 391, 391, 391, 401, 401, 455, 455, 455, 455, 502, 502, 737, 737, 737, 737, 757, 757, 757, 757, 780, 780, 796, 796, 796, 796, 849, 849, 878, 878, 878, 878, 913, 913, 952, 952]}, "dispersion_cm-1": {"(ζ, 0, 0)": {"ζ = 0": [0, 0, 0, 20, 42, 42, 61, 62, 66, 66, 77, 78, 84, 84, 96, 96, 107, 107, 107, 108, 108, "…", 911, 912, 922, 930, 938], "ζ = 3/4*": [44, 45, 51, 52, 58, 60, 66, 67, 70, 72, 74, 75, 79, 83, 86, "…", 882, 882, 916, 918, 943, 948], "ζ = 3/2": [43, 53, 56, 59, 61, 62, 64, 68, 68, 70, 79, 80, 81, 82, 83, "…", 886, 920, 923, 937, 943]}, "(ζ, ζ, 0)": {"ζ = 0": [0, 0, 0, 20, 42, 42, 61, 62, 66, 66, 77, 78, 84, 84, 96, 96, 107, 107, 107, 108, 108, "…", 911, 912, 922, 930, 938], "ζ = 1/3*": [41, 47, 49, 58, 60, 61, 62, 64, 67, 70, 73, 77, 79, 80, 83, "…", 887, 924, 925, 934, 937], "ζ = 1/2": [43, 53, 56, 59, 61, 62, 64, 68, 68, 70, 79, 80, 81, 82, 83, "…", 886, 920, 923, 937, 943]}, "(0, 0, ζ)": {"ζ = 0": [0, 0, 0, 20, 42, 42, 61, 61, 66, 66, 78, 84, 84, 87, 96, 96, 107, 107, 107, 108, 108, 110, 113, 123, "…", 879, 879, 912, 922, 938, 959], "ζ = 3/4*": [36, 36, 36, 46, 46, 50, 61, 61, 68, 68, 80, 81, 81, 87, 96, 96, 99, 101, 101, 101, 108, 108, 114, "…", 878, 878, 912, 917, 944, 957], "ζ = 3/2": [53, 53, 53, 53, 61, 61, 67, 67, 67, 67, 79, 79, 79, 79, 86, 86, 96, 96, 106, 106, 106, 106, 106, 106, 138, 138, 139, 139, 139, 139, 147, 147, 147, 147, 149, 149, 172, 172, 172, 172, 172, 172, 174, 174, "…", 796, 796, 796, 796, 849, 849, 878, 878, 878, 878, 913, 913, 952, 952]}}, "density_of_states": {"bin_width_cm-1": 50, "percent_of_modes": [2, 13, 11, 15, 9, 6, 9, 10, 3, 3, 0, 0, 0, 0, 4, 8, 1, 4, 3, 0]}, "mean_frequency_cm-1": 338, "mean_frequency_by_element_cm-1": {"Na": 154, "Hf": 163, "Ge": 312, "O": 436}, "debye_temperature_of_the_mean_frequency_K": 649, "widest_gap_cm-1": 231, "branch_groups": [{"branches": 102, "range_cm-1": [0, 502], "kinetic_energy_percent": {"O": 49, "Na": 24, "Ge": 16, "Hf": 12}}, {"branches": 14, "range_cm-1": [733, 799], "kinetic_energy_percent": {"O": 88, "Ge": 12}}, {"branches": 2, "range_cm-1": [831, 858], "kinetic_energy_percent": {"O": 93}}, {"branches": 8, "range_cm-1": [876, 959], "kinetic_energy_percent": {"O": 95}}], "zero_point_energy_meV_per_atom": 62.9, "vibrational_free_energy_meV_per_atom": {"50 K": 63, "100 K": 60, "200 K": 48, "298 K": 27, "600 K": -72, "1000 K": -260}, "vibrational_entropy_J_per_K_mol_atoms": {"50 K": 2.3, "100 K": 7.3, "200 K": 16.5, "298 K": 23.6, "600 K": 38.7, "1000 K": 50.8}, "isochoric_heat_capacity_J_per_K_mol_atoms": {"50 K": 4.5, "100 K": 10.1, "200 K": 16.4, "298 K": 19.5, "600 K": 23.1, "1000 K": 24.2}, "isochoric_specific_heat_at_298_K_J_per_g_K": 0.476, "mean_on_site_force_constant_N_per_m": {"Na": 38, "Hf": 407, "Ge": 612, "O": 251}, "rms_displacement_along_one_axis_at_298_K_Å": null, "rms_displacement_along_one_axis_at_0_K_Å": null, "rms_displacement_by_axis_at_298_K_Å": null}, "structure": {"cell": {"a": 9.455, "c": 22.271}, "sites": [["Na", "6b", 0, 0, 0], ["Na", "18e", 0.3788, 0, 0.25], ["Hf", "12c", 0, 0, 0.1435], ["Ge", "18e", 0.7054, 0, 0.25], ["O", "36f", 0.019, 0.1784, 0.4188], ["O", "36f", 0.0162, 0.1965, 0.6863]], "relaxed_in": "r²SCAN", "starting_structure": "a measured one from the Crystallography Open Database"}, "ground_state": {"method": "r²SCAN", "program": "dft", "energy_above_hull_meV_per_atom": 9, "magnetic_order": "none"}, "notes_on_the_results": {"notes": ["The zone's boundary is listed only where a wave doubles the cell. The softest mode there has 64% of its kinetic energy on O, 15% on Na and 12% on Hf. O moves furthest.", "A mode at Γ or on the zone's boundary is too soft, beside the calculation's noise, to be sure of its frequency or that it's real, so the displacements are unsettled and may be far off, and the sums at 50 to 200 K are less sure than the rest."]}, "run_times": {"this_property": ["r²SCAN single point (42 atoms, 32 k-points): 44 s on 4 vCPUs (Intel Xeon).", "r²SCAN single point, 101 runs: from 14 s (42 atoms, 32 k-points) to 2.1 min (84 atoms, 16 k-points) on 16 vCPUs, summing to 91 min.", "r²SCAN DFPT permittivity and Born charges with their ground state (42 atoms, 16 k-points, further k-points of its own for the field's response): 22 s on 16 vCPUs (AMD EPYC).", "phonopy, phonon spectrum and thermal properties from given force constants (42 atoms): 8 s on 4 vCPUs (AMD EPYC).", "phonopy, phonon density of states from given force constants (42 atoms): 3 s on 4 vCPUs (AMD EPYC).", "phonopy, phonon dispersion from given force constants (42 atoms): 2 s on 4 vCPUs (AMD EPYC).", "Together these used 25 vCPU-hours."]}}